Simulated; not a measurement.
{"formula": "Li2WO4", "space_group": "R-3", "property": "the cohesive energy", "method": {"name": "diffusion Monte Carlo on cohesion, starting from the crystal as relaxed in r²SCAN", "program": "QMCPACK 4.4.0; Quantum ESPRESSO 7.5", "as_run": ["QMCPACK calculated the energy by diffusion Monte Carlo, with the nodes of LDA's orbitals, for the structure that r²SCAN relaxed, and moved no atom."], "by_quantity": ["cohesive energy: diffusion Monte Carlo"], "in_general": "Fixed-node diffusion Monte Carlo on LDA's orbitals with ccECP pseudopotentials, extrapolated from two supercells and two time steps, without vibrations or spin–orbit coupling. In our tests this set-up missed twelve simple crystals' measurements without zero-point energy (Goldzak et al., 2022) by 0.05 eV per atom on average and 0.12 at most. r²SCAN's average was 0.06. This set-up missed some compounds of Ti or later groups' metals by up to 0.8. Quantum ESPRESSO gives the crystal's orbitals and size corrections, and QMCPACK its energy. The free atoms are QMCPACK's on PySCF's orbitals, or PySCF's alone for H, Li, Be, Na and Mg. Our own scripts extrapolate the energies.", "caveats": ["In our tests, compounds of Nb, Mo, Rh, Pd, W and Pt were bound too weakly, by up to 1.5 eV for each such atom, so the cohesive energy of Li₂WO₄ may be up to 0.21 eV per atom too low, beyond its error.", "Spin–orbit coupling, which is left out, lowers the free atoms by about 0.05 eV per atom, by measured or calculated levels, so the cohesive energy of Li₂WO₄ is too high by up to about that much, here and in a functional alike.", "The error is that of the walks' statistics and of the extrapolation from two supercells to an endless crystal, with an allowance for the fixed nodes and the pseudopotentials. That allowance, 0.06 eV per atom, mostly cancels between two forms of one formula. But a run scatters by about 0.02, or about its statistical error where that is larger, and such scatter doesn't cancel."]}, "notes": ["QMCPACK calculated the energy by diffusion Monte Carlo, with the nodes of LDA's orbitals, for the structure that r²SCAN relaxed, and moved no atom.", "The error is that of the walks' statistics and of the extrapolation from two supercells to an endless crystal, with an allowance for the fixed nodes and the pseudopotentials. That allowance, 0.06 eV per atom, mostly cancels between two forms of one formula. But a run scatters by about 0.02, or about its statistical error where that is larger, and such scatter doesn't cancel. The statistical error is a chosen aim, which longer walks would lower."], "caution": "Some of these results are doubtful; see the notes after them.", "structure": {"cell": {"a": 14.336, "c": 9.553}, "sites": [["Li", "18f", 0.0191, 0.2112, 0.4135], ["Li", "18f", 0.0241, 0.2148, 0.085], ["W", "18f", 0.0202, 0.2157, 0.7493], ["O", "18f", 0.0008, 0.3287, 0.7477], ["O", "18f", 0.0913, 0.2166, 0.9034], ["O", "18f", 0.0884, 0.2143, 0.5942], ["O", "18f", 0.098, 0.2073, 0.2495]], "relaxed_in": "r²SCAN", "starting_structure": "a measured one from the Crystallography Open Database"}, "values": {"cohesive_energy_by_diffusion_Monte_Carlo_in_eV_per_atom": 5.55, "correction_by_diffusion_Monte_Carlo_to_the_cohesive_energy_in_eV_per_atom": null}, "notes_on_the_results": {"notes": ["Cohesive energy by diffusion Monte Carlo: 5.55 ± 0.07 eV per atom, from free atoms with the same pseudopotentials, without zero-point motion.", "r²SCAN itself gives 5.63 eV per atom. The difference, −0.08, doesn't count as a correction, since this set-up may have a larger error for such a compound.", "The walks were in supercells of 42 and 126 atoms at a time step of 0.025 Ha⁻¹, and in the smaller at 0.05 too. Their cohesive energies were first corrected in LDA, by +0.000 and +0.000 eV per atom for their k-points, and by −0.144 and −0.048 for their size, after Kwee, Zhang and Krakauer (2008). The extrapolation to an endless crystal then changes the larger's by −0.003, and that to no time step by −0.036. The walks' statistics alone give an error of 0.030. In our tests, compounds of Nb, Mo, Rh, Pd, W and Pt were bound too weakly, by up to 1.5 eV for each such atom, so the cohesive energy of Li₂WO₄ may be up to 0.21 eV per atom too low, beyond its error. Spin–orbit coupling, which is left out, lowers the free atoms by about 0.05 eV per atom, by measured or calculated levels, so the cohesive energy of Li₂WO₄ is too high by up to about that much, here and in a functional alike."], "on_the_method": {"uncertainty_of_the_calculation": {"cohesive energy": "0.07 eV per atom"}}}, "run_times": {"this_calculation": ["Quantum ESPRESSO, LDA ground states without and with the KZK finite-size correction (42 atoms, 4×4×4 k-mesh, 420 Ry cutoff): 3.0 h on 32 vCPUs (AMD EPYC)."]}}